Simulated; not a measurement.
{"formula": "Pb2Bi2Se5", "space_group": "P-3m1", "property": "large polarons", "method": {"name": "r²SCAN+rVV10, by Fröhlich's model and Feynman's solution of it, from the band masses, the Born charges and the vibrations at Γ, with the response to a field in r²SCAN", "program": "dft", "known_error": "In our tests on six simple semiconductors and halides, the electrons' coupling lay within 20% of the value that follows from measurements in five (listed by Devreese, arXiv:cond-mat/0004497) and was half of it in CuCl (whose measured phonon we took from memory), and holes, edges of d or f bands and compounds of Pb, Bi or Po weren't tested."}, "notes": ["Spin–orbit coupling is left out. Where an edge is made of the levels of Pb or Bi or Se, other than s levels, it can change that carrier's mass severalfold, and the other values change with the mass.", "Masses are in electron masses, at the polar phonons' energy from each band edge, and α is the Fröhlich coupling. The model leaves out short-range forces, which can trap a carrier whatever its α.", "The remaining notes are on the crystal's structure and ground state.", "The ground state's two gaps alone don't show whether spin–orbit coupling has inverted the bands.", "Without spin–orbit coupling, the gap in r²SCAN+rVV10 of a compound of Pb, Bi or Po can be far wider than the real one, as it is in PbTe and Bi₂Te₃.", "With spin–orbit coupling a gap in r²SCAN+rVV10 is usually too narrow, unless the bands are inverted, so it needn't be nearer the real one than the gap without."], "caution": "Some of these results are doubtful; see the notes after them.", "values": {"electron_frohlich_coupling": 0.569, "electron_polaron_binding_meV": 11, "electron_polaron_mass_m_e": 0.21, "hole_frohlich_coupling": 0.7, "hole_polaron_binding_meV": 13, "hole_polaron_mass_m_e": 0.34, "mean_longitudinal_polar_phonon_meV": 18}, "structure": {"cell": {"a": 4.223, "c": 16.877}, "sites": [["Pb", "2d", "1/3", "2/3", 0.1089], ["Bi", "2c", 0, 0, 0.3298], ["Se", "1a", 0, 0, 0], ["Se", "2d", "1/3", "2/3", 0.4186], ["Se", "2d", "1/3", "2/3", 0.7833]], "relaxed_in": "r²SCAN+rVV10", "starting_structure": "a calculated one from the Materials Project"}, "ground_state": {"method": "r²SCAN+rVV10", "program": "dft", "energy_above_hull_meV_per_atom": 3, "magnetic_order": "none"}, "notes_on_the_results": {"notes": ["ε∞ is 16.42 and ε₀ is 77.0, and 1/ε∞ − 1/ε₀, as a mean over directions, is 0.0463. The longitudinal polar modes that screen most lie between 13 and 20 meV.", "Electrons, at Γ: the conductivity mass is 0.18, and α uses ⟨√m⟩² = 0.21. Summed over the polar modes, α is 0.57, and with a mean phonon of 18 meV the length √(ħ/2mω) is 31.8 Å. The polaron is bound by 10.5 meV, and its mass is 0.21. With the band's anisotropy, the coupling is taken to add to the polaron's mass as α = 0.65 would in a round band. By direction and band, the masses run from about 0.13 to 0.64 or more, so one mass stands for them only roughly.", "Holes, at Γ: the conductivity mass is 0.30, and α uses ⟨√m⟩² = 0.31. Summed over the polar modes, α is 0.70, and with a mean phonon of 18 meV the length √(ħ/2mω) is 25.9 Å. The polaron is bound by 13.0 meV, and its mass is 0.34.", "With so narrow a calculated gap, ε∞ and a light band's mass can be far off, and the polarons' values with them.", "Spin–orbit coupling more than halves the gap in r²SCAN+rVV10, so these values, which leave it out, may be far off."]}, "run_times": {"this_property": ["r²SCAN+rVV10 finite-difference Γ-point phonons with their ground state (9 atoms, 225 k-points): 2.2 min on 16 vCPUs (Intel Xeon).", "r²SCAN DFPT permittivity and Born charges with their ground state (9 atoms, 225 k-points, 1,152-point k-mesh for the density and further k-points of its own for the field's response): 53 s on 16 vCPUs (AMD EPYC).", "r²SCAN+rVV10 single point with band energies (9 atoms, 144 k-points, bands at 56 k-points): 15 s on 16 vCPUs (Intel Xeon).", "r²SCAN+rVV10 single point with band energies, 2 runs (9 atoms, 144 k-points, bands at 15 k-points): 10 s each on 4 vCPUs (Intel Xeon).", "Together these used 54 vCPU-minutes."]}}